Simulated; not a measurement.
{"formula": "RbPt(PO4)2", "space_group": "P-3", "property": "band gap", "method": {"name": "HSE06, without phonons or spin–orbit coupling", "program": "dft", "known_error": "We have no test on such magnets, and in our tests on 44 magnetic insulators of 3d metals HSE06 missed the measured gap by 0.7 eV on average."}, "notes": ["The least direct gap is taken within one spin.", "HSE06's band edges were sought on its k-mesh, at points where the ground state's bands lie at or near their edges, and where its own levels pointed to a narrower gap. So a place that symmetry doesn't fix is usually taken from those bands, and is only rough.", "HSE06 with spin–orbit coupling isn't set up here for magnets.", "Spin–orbit coupling, which is left out, may change this gap.", "Coordinates of k are in the reciprocal axes of the conventional cell.", "The remaining notes are on the crystal's structure and ground state.", "Without a U, r²SCAN can turn an insulating oxide or halide with moments into a metal.", "r²SCAN can give a metal moments that are too large, or that the real one lacks, and can choose the wrong order."], "caution": "Some of these results are doubtful; see the notes after them.", "values": {"band_gap_eV": 0.07, "gap_type": "indirect", "valence_top_at": "near k = (0.08, 0.37, 0.23)", "conduction_bottom_at": "Γ", "least_direct_gap_eV": 0.33, "least_direct_gap_at": "Γ", "band_gap_with_spin_orbit_eV": null, "sizes_of_the_largest_moments_within_atomic_spheres_μB": {"Pt": 0.29}}, "structure": {"cell": {"a": 4.762, "c": 8.756}, "sites": [["Rb", "1a", 0, 0, 0], ["Pt", "1b", 0, 0, 0.5], ["P", "2d", "1/3", "2/3", 0.3059], ["O", "2d", "1/3", "2/3", 0.1356], ["O", "6g", 0.0366, 0.3488, 0.3668]], "relaxed_in": "r²SCAN", "starting_structure": "a calculated one from the Alexandria database"}, "ground_state": {"method": "r²SCAN", "program": "dft", "energy_above_hull_meV_per_atom": 45, "band_gap_eV": 0.0, "band_gap_with_spin_orbit_eV": 0.0, "magnetic_order": "ferromagnetic", "kind_of_order_is_decided_in_this_method": false}, "notes_on_the_results": {"notes": ["Both edges belong to the minority spin.", "HSE06 can hold up moments and open a false gap in a compound of a 4d or 5d metal that is really a metal, as many ruthenates and molybdates are.", "The remaining notes are on the crystal's structure and ground state.", "The magnetic order is undecided, since the lowest states are too close to rank with confidence.", "The ground state's Fermi level lies about 0.3 eV below a gap of about 2.5 eV, with 1 hole between them for every 12 atoms.", "Spin–orbit coupling takes the ground state's density of states at the Fermi level from 0.26 to 0.18 per eV per atom.", "Spin–orbit coupling takes the ground state's largest spin moment from 0.24 to 0.15 μB."]}, "run_times": {"this_property": ["HSE06 single point with band energies, 2 runs (12 atoms, 108 k-points, spin-polarised): 68 s (bands at 11 k-points) and 78 s (bands at 10 k-points) on 16 vCPUs (Intel Xeon).", "PBEsol+U single point (12 atoms, 18 k-points, spin-polarised): 7 s on 4 vCPUs (Intel Xeon).", "HSE06 single point (12 atoms, 108 k-points, spin-polarised): 65 s on 16 vCPUs (Intel Xeon).", "Together these used 57 vCPU-minutes."]}}